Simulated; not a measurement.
{"series": "recombinative desorption, as the reaction changes (crystal: Si; face: (001)-2×1 with rebonded SB steps; cover of the other sites: H; site: two neighbouring rebonded atoms at a step's foot; site's atoms: Si and Ge)", "what_changes": "the reaction", "about": "These values are gathered from the members' own records, and the series may have further members that aren't given here. A pair of members is compared in the methods that have both. The methods disagree on it if two put it in opposite orders, each by more than any stated margin, and it's otherwise too close to tell if one is within that margin. Signs are counted likewise. A percentage is null where the mean size is within the margin. Agreement between methods doesn't show that they're right.", "quantities": [{"quantity": "the barrier from the lowest earlier minimum on the surface to the saddle, in eV", "methods_and_checks": [{"for": ["Br* + H* → HBr(g), at two neighbouring rebonded atoms at a step's foot (Si–Br and Ge–H)", "Cl* + H* → HCl(g), at two neighbouring rebonded atoms at a step's foot (Si–Cl and Ge–H)", "H* + H* → H₂(g), at two neighbouring rebonded atoms at a step's foot (Si–H and Ge–H)"], "about": "Plane-wave PAW DFT on slabs in the DFT code, with no zero-point terms. A learned potential proposed the structures, r²SCAN+rVV10 converged them, and any other method is a single point on those. This sort of step missed our check against measurements. Against 6 measured barriers to the desorption of H₂ from Si, Ge and diamond, and of HCl and HBr from Ge, with zero-point terms added and the lowest of our mechanisms for each, r²SCAN+rVV10 was off by 0.33 eV on average (15% of their mean size), and too high in 4. On the same structures the error was 0.34 eV (15%) in HSE06-D3(BJ), 0.43 eV (19%) in rev-vdW-DF2, 0.49 eV (21%) in RPBE. Of 8 differences over 0.3 eV between those cases, r²SCAN+rVV10 had the right sign in 8, and was off by 0.63 eV (39%) on average. Most of the references rest on desorption peaks with an assumed prefactor, and are uncertain by about 15%. The largest misses, on diamond, are each for one mechanism. RPBE has no dispersion term, so can put a state that dispersion binds, as it does a large adsorbed molecule, far too high. The methods' agreement is therefore also counted without it."}, {"for": ["CH₃* + H* → CH₄(g), at two neighbouring rebonded atoms at a step's foot (Si–CH₃ and Ge–H)"], "about": "Plane-wave PAW DFT on slabs in the DFT code, with no zero-point terms. A learned potential proposed the structures, r²SCAN+rVV10 converged them, and any other method is a single point on those. This sort of step missed our check against measurements. Against 6 measured barriers to the desorption of H₂ from Si, Ge and diamond, and of HCl and HBr from Ge, with zero-point terms added and the lowest of our mechanisms for each, r²SCAN+rVV10 was off by 0.33 eV on average (15% of their mean size), and too high in 4. On the same structures the error was 0.34 eV (15%) in HSE06-D3(BJ), 0.43 eV (19%) in rev-vdW-DF2, 0.49 eV (21%) in RPBE. Of 8 differences over 0.3 eV between those cases, r²SCAN+rVV10 had the right sign in 8, and was off by 0.63 eV (39%) on average. Most of the references rest on desorption peaks with an assumed prefactor, and are uncertain by about 15%. The largest misses, on diamond, are each for one mechanism. RPBE has no dispersion term, so can put a state that dispersion binds, as it does a large adsorbed molecule, far too high. The methods' agreement is therefore also counted without it. A value “on a cluster” is a hybrid's on the slab, corrected to the named method on a cluster that is cut from it, and so isn't independent of that hybrid's."}], "members": [{"member": "Br* + H* → HBr(g), at two neighbouring rebonded atoms at a step's foot (Si–Br and Ge–H)", "note": "The path rises with no saddle."}, {"member": "CH₃* + H* → CH₄(g), at two neighbouring rebonded atoms at a step's foot (Si–CH₃ and Ge–H)", "note": "Its own record lists a doubt.", "r²SCAN+rVV10": 2.72, "CCSD(T) on a cluster": 3.03, "HSE06-D3(BJ)": 2.75, "rev-vdW-DF2": 2.49, "RPBE": 2.54, "ωB97M-V on a cluster": 3.05}, {"member": "Cl* + H* → HCl(g), at two neighbouring rebonded atoms at a step's foot (Si–Cl and Ge–H)", "note": "No path was found."}, {"member": "H* + H* → H₂(g), at two neighbouring rebonded atoms at a step's foot (Si–H and Ge–H)", "r²SCAN+rVV10": 2.0, "HSE06-D3(BJ)": 1.99, "rev-vdW-DF2": 1.69, "RPBE": 1.74}], "agreement": {"margin": 0.03, "all methods but CCSD(T) on a cluster and RPBE and ωB97M-V on a cluster": {"on_each_member's_sign": {"agree": 2, "disagree": 0}, "on_each_pair's_order": {"agree": 1, "disagree": 0}}, "all methods": {"on_each_member's_sign": {"agree": 2, "disagree": 0}, "on_each_pair's_order": {"agree": 1, "disagree": 0}}, "HSE06-D3(BJ) against r²SCAN+rVV10": {"on_each_member's_sign": {"agree": 2, "disagree": 0}, "on_each_pair's_order": {"agree": 1, "disagree": 0}, "mean_difference": 0.01, "mean_absolute_difference_as_percent_of_the_mean_size": 0.8, "mean_absolute_difference_in_changes_between_members_as_percent_of_their_mean_size": 5.6}, "rev-vdW-DF2 against r²SCAN+rVV10": {"on_each_member's_sign": {"agree": 2, "disagree": 0}, "on_each_pair's_order": {"agree": 1, "disagree": 0}, "mean_difference": -0.27, "mean_absolute_difference_as_percent_of_the_mean_size": 11.4, "mean_absolute_difference_in_changes_between_members_as_percent_of_their_mean_size": 11.1}, "RPBE against r²SCAN+rVV10": {"on_each_member's_sign": {"agree": 2, "disagree": 0}, "on_each_pair's_order": {"agree": 1, "disagree": 0}, "mean_difference": -0.22, "mean_absolute_difference_as_percent_of_the_mean_size": 9.3, "mean_absolute_difference_in_changes_between_members_as_percent_of_their_mean_size": 11.1}}}, {"quantity": "the largest rise on the whole way from the reactants to the products, any desorption included, in eV", "methods_and_checks": [{"for": ["Br* + H* → HBr(g), at two neighbouring rebonded atoms at a step's foot (Si–Br and Ge–H)", "Cl* + H* → HCl(g), at two neighbouring rebonded atoms at a step's foot (Si–Cl and Ge–H)", "H* + H* → H₂(g), at two neighbouring rebonded atoms at a step's foot (Si–H and Ge–H)"], "about": "Plane-wave PAW DFT on slabs in the DFT code, with no zero-point terms. A learned potential proposed the structures, r²SCAN+rVV10 converged them, and any other method is a single point on those. This sort of step missed our check against measurements. Against 6 measured barriers to the desorption of H₂ from Si, Ge and diamond, and of HCl and HBr from Ge, with zero-point terms added and the lowest of our mechanisms for each, r²SCAN+rVV10 was off by 0.33 eV on average (15% of their mean size), and too high in 4. On the same structures the error was 0.34 eV (15%) in HSE06-D3(BJ), 0.43 eV (19%) in rev-vdW-DF2, 0.49 eV (21%) in RPBE. Of 8 differences over 0.3 eV between those cases, r²SCAN+rVV10 had the right sign in 8, and was off by 0.63 eV (39%) on average. Most of the references rest on desorption peaks with an assumed prefactor, and are uncertain by about 15%. The largest misses, on diamond, are each for one mechanism. RPBE has no dispersion term, so can put a state that dispersion binds, as it does a large adsorbed molecule, far too high. The methods' agreement is therefore also counted without it."}, {"for": ["CH₃* + H* → CH₄(g), at two neighbouring rebonded atoms at a step's foot (Si–CH₃ and Ge–H)"], "about": "Plane-wave PAW DFT on slabs in the DFT code, with no zero-point terms. A learned potential proposed the structures, r²SCAN+rVV10 converged them, and any other method is a single point on those. This sort of step missed our check against measurements. Against 6 measured barriers to the desorption of H₂ from Si, Ge and diamond, and of HCl and HBr from Ge, with zero-point terms added and the lowest of our mechanisms for each, r²SCAN+rVV10 was off by 0.33 eV on average (15% of their mean size), and too high in 4. On the same structures the error was 0.34 eV (15%) in HSE06-D3(BJ), 0.43 eV (19%) in rev-vdW-DF2, 0.49 eV (21%) in RPBE. Of 8 differences over 0.3 eV between those cases, r²SCAN+rVV10 had the right sign in 8, and was off by 0.63 eV (39%) on average. Most of the references rest on desorption peaks with an assumed prefactor, and are uncertain by about 15%. The largest misses, on diamond, are each for one mechanism. RPBE has no dispersion term, so can put a state that dispersion binds, as it does a large adsorbed molecule, far too high. The methods' agreement is therefore also counted without it. A value “on a cluster” is a hybrid's on the slab, corrected to the named method on a cluster that is cut from it, and so isn't independent of that hybrid's."}], "members": [{"member": "Br* + H* → HBr(g), at two neighbouring rebonded atoms at a step's foot (Si–Br and Ge–H)", "note": "No saddle was found. Its own record lists a doubt.", "r²SCAN+rVV10": 2.92, "HSE06-D3(BJ)": 2.98, "rev-vdW-DF2": 2.79, "RPBE": 2.44}, {"member": "CH₃* + H* → CH₄(g), at two neighbouring rebonded atoms at a step's foot (Si–CH₃ and Ge–H)", "note": "Its own record lists a doubt.", "r²SCAN+rVV10": 2.72, "CCSD(T) on a cluster": 3.03, "HSE06-D3(BJ)": 2.75, "rev-vdW-DF2": 2.49, "RPBE": 2.54, "ωB97M-V on a cluster": 3.05}, {"member": "Cl* + H* → HCl(g), at two neighbouring rebonded atoms at a step's foot (Si–Cl and Ge–H)", "note": "No path was found."}, {"member": "H* + H* → H₂(g), at two neighbouring rebonded atoms at a step's foot (Si–H and Ge–H)", "r²SCAN+rVV10": 2.01, "HSE06-D3(BJ)": 2.04, "rev-vdW-DF2": 1.87, "RPBE": 1.74}], "agreement": {"margin": 0.03, "all methods but RPBE and CCSD(T) on a cluster and ωB97M-V on a cluster": {"on_each_member's_sign": {"agree": 3, "disagree": 0}, "on_each_pair's_order": {"agree": 3, "disagree": 0}}, "all methods": {"on_each_member's_sign": {"agree": 3, "disagree": 0}, "on_each_pair's_order": {"agree": 2, "disagree": 1}}, "HSE06-D3(BJ) against r²SCAN+rVV10": {"on_each_member's_sign": {"agree": 3, "disagree": 0}, "on_each_pair's_order": {"agree": 3, "disagree": 0}, "mean_difference": 0.04, "mean_absolute_difference_as_percent_of_the_mean_size": 1.6, "mean_absolute_difference_in_changes_between_members_as_percent_of_their_mean_size": 3.3}, "rev-vdW-DF2 against r²SCAN+rVV10": {"on_each_member's_sign": {"agree": 3, "disagree": 0}, "on_each_pair's_order": {"agree": 3, "disagree": 0}, "mean_difference": -0.167, "mean_absolute_difference_as_percent_of_the_mean_size": 6.5, "mean_absolute_difference_in_changes_between_members_as_percent_of_their_mean_size": 11.0}, "RPBE against r²SCAN+rVV10": {"on_each_member's_sign": {"agree": 3, "disagree": 0}, "on_each_pair's_order": {"agree": 2, "disagree": 1}, "mean_difference": -0.31, "mean_absolute_difference_as_percent_of_the_mean_size": 12.2, "mean_absolute_difference_in_changes_between_members_as_percent_of_their_mean_size": 33.0}}}, {"quantity": "the reaction energy, in eV", "methods_and_checks": [{"for": ["Br* + H* → HBr(g), at two neighbouring rebonded atoms at a step's foot (Si–Br and Ge–H)", "Cl* + H* → HCl(g), at two neighbouring rebonded atoms at a step's foot (Si–Cl and Ge–H)", "H* + H* → H₂(g), at two neighbouring rebonded atoms at a step's foot (Si–H and Ge–H)"], "about": "Plane-wave PAW DFT on slabs in the DFT code, with no zero-point terms. A learned potential proposed the structures, r²SCAN+rVV10 converged them, and any other method is a single point on those. This sort of step missed our check against measurements. Against 6 measured barriers to the desorption of H₂ from Si, Ge and diamond, and of HCl and HBr from Ge, with zero-point terms added and the lowest of our mechanisms for each, r²SCAN+rVV10 was off by 0.33 eV on average (15% of their mean size), and too high in 4. On the same structures the error was 0.34 eV (15%) in HSE06-D3(BJ), 0.43 eV (19%) in rev-vdW-DF2, 0.49 eV (21%) in RPBE. Of 8 differences over 0.3 eV between those cases, r²SCAN+rVV10 had the right sign in 8, and was off by 0.63 eV (39%) on average. Most of the references rest on desorption peaks with an assumed prefactor, and are uncertain by about 15%. The largest misses, on diamond, are each for one mechanism. RPBE has no dispersion term, so can put a state that dispersion binds, as it does a large adsorbed molecule, far too high. The methods' agreement is therefore also counted without it."}, {"for": ["CH₃* + H* → CH₄(g), at two neighbouring rebonded atoms at a step's foot (Si–CH₃ and Ge–H)"], "about": "Plane-wave PAW DFT on slabs in the DFT code, with no zero-point terms. A learned potential proposed the structures, r²SCAN+rVV10 converged them, and any other method is a single point on those. This sort of step missed our check against measurements. Against 6 measured barriers to the desorption of H₂ from Si, Ge and diamond, and of HCl and HBr from Ge, with zero-point terms added and the lowest of our mechanisms for each, r²SCAN+rVV10 was off by 0.33 eV on average (15% of their mean size), and too high in 4. On the same structures the error was 0.34 eV (15%) in HSE06-D3(BJ), 0.43 eV (19%) in rev-vdW-DF2, 0.49 eV (21%) in RPBE. Of 8 differences over 0.3 eV between those cases, r²SCAN+rVV10 had the right sign in 8, and was off by 0.63 eV (39%) on average. Most of the references rest on desorption peaks with an assumed prefactor, and are uncertain by about 15%. The largest misses, on diamond, are each for one mechanism. RPBE has no dispersion term, so can put a state that dispersion binds, as it does a large adsorbed molecule, far too high. The methods' agreement is therefore also counted without it. A value “on a cluster” is a hybrid's on the slab, corrected to the named method on a cluster that is cut from it, and so isn't independent of that hybrid's."}], "members": [{"member": "Br* + H* → HBr(g), at two neighbouring rebonded atoms at a step's foot (Si–Br and Ge–H)", "note": "Its own record lists a doubt.", "r²SCAN+rVV10": 2.92, "HSE06-D3(BJ)": 2.98, "rev-vdW-DF2": 2.79, "RPBE": 2.44}, {"member": "CH₃* + H* → CH₄(g), at two neighbouring rebonded atoms at a step's foot (Si–CH₃ and Ge–H)", "note": "Its own record lists a doubt.", "r²SCAN+rVV10": 1.78, "HSE06-D3(BJ)": 1.81, "rev-vdW-DF2": 1.69, "RPBE": 1.34}, {"member": "Cl* + H* → HCl(g), at two neighbouring rebonded atoms at a step's foot (Si–Cl and Ge–H)", "r²SCAN+rVV10": 2.86, "HSE06-D3(BJ)": 2.86, "rev-vdW-DF2": 2.73, "RPBE": 2.39}, {"member": "H* + H* → H₂(g), at two neighbouring rebonded atoms at a step's foot (Si–H and Ge–H)", "r²SCAN+rVV10": 2.01, "HSE06-D3(BJ)": 2.04, "rev-vdW-DF2": 1.87, "RPBE": 1.72}], "agreement": {"margin": 0.03, "all methods but RPBE": {"on_each_member's_sign": {"agree": 4, "disagree": 0}, "on_each_pair's_order": {"agree": 6, "disagree": 0}}, "all methods": {"on_each_member's_sign": {"agree": 4, "disagree": 0}, "on_each_pair's_order": {"agree": 6, "disagree": 0}}, "HSE06-D3(BJ) against r²SCAN+rVV10": {"on_each_member's_sign": {"agree": 4, "disagree": 0}, "on_each_pair's_order": {"agree": 6, "disagree": 0}, "mean_difference": 0.03, "mean_absolute_difference_as_percent_of_the_mean_size": 1.3, "mean_absolute_difference_in_changes_between_members_as_percent_of_their_mean_size": 4.2}, "rev-vdW-DF2 against r²SCAN+rVV10": {"on_each_member's_sign": {"agree": 4, "disagree": 0}, "on_each_pair's_order": {"agree": 6, "disagree": 0}, "mean_difference": -0.122, "mean_absolute_difference_as_percent_of_the_mean_size": 5.1, "mean_absolute_difference_in_changes_between_members_as_percent_of_their_mean_size": 3.5}, "RPBE against r²SCAN+rVV10": {"on_each_member's_sign": {"agree": 4, "disagree": 0}, "on_each_pair's_order": {"agree": 6, "disagree": 0}, "mean_difference": -0.42, "mean_absolute_difference_as_percent_of_the_mean_size": 17.6, "mean_absolute_difference_in_changes_between_members_as_percent_of_their_mean_size": 14.1}}}]}